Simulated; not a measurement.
{"formula": "Y3ScSi2", "space_group": "Immm", "property": "a calculation that gave no result", "of": {"calculation": "magnetocrystalline anisotropy", "settings": {"functional": "r2SCAN", "self-consistent": false}}, "method": {"name": "magnetocrystalline anisotropy, for the crystal as relaxed in r²SCAN", "program": "dft"}, "caution": "The crystal's structure or ground state is in some doubt; see the notes after the results.", "structure": {"cell": {"a": 4.258, "b": 4.35, "c": 15.688}, "sites": [["Y", "2a", 0, 0, 0], ["Y", "4j", 0.5, 0, 0.1796], ["Sc", "2c", 0.5, 0.5, 0], ["Si", "4j", 0.5, 0, 0.3697]], "relaxed_in": "r²SCAN", "starting_structure": "a calculated one from the Alexandria database"}, "ground_state": {"method": "r²SCAN", "program": "dft", "energy_above_hull_meV_per_atom": 55, "magnetic_order": "ferromagnetic"}, "notes_on_the_results": {"notes": ["The anisotropy is not settled, since the spins' response to spin–orbit coupling could not be solved.", "The remaining notes are on the crystal's structure and ground state.", "DFT often gives a metal weak moments that the real one lacks, so this one's may not be real."]}, "run_times": {"this_calculation": ["r²SCAN single point with force-theorem magnetic anisotropy, stopped by an error (6 atoms, 243 k-points, spin-polarised): 15 s on 16 vCPUs (AMD EPYC)."]}}